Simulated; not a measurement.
{"formula": "In(TeO3)F", "space_group": "P2_1/c", "property": "point defect", "of": {"defect": "O vacancy", "site": ["O", "4e", 0.2707, 0.5656, 0.3576]}, "method": {"name": "r²SCAN+rVV10 supercell at one k-point, searched from several starting structures in PBEsol, corrected for its size, and set against HSE06's band edges", "program": "VASP 6.6.1, with our DFT code for the band edges and the permittivity, and pydefect 0.10.1 for the correction", "known_error": "Seven anion vacancies' levels were 0.6 eV from measured ones on average; formation energies were 0.5 eV off for Schottky and Frenkel pairs, nearly all in halides, and a like calculation of neutral oxygen vacancies was 0.8 eV off."}, "notes": ["Charges from +2 to −4 were calculated, in a supercell of 48 atoms whose images lie 9.5 Å apart. There, at one mean-value k-point, away from Γ, VASP relaxed 22 defect structures with PBEsol, and then, with r²SCAN+rVV10, the best at each charge that the defect held. A relaxation stops, often at its first step in the second functional, once it is predicted to gain under 4 meV more in the first or 8 meV in the second, and that gain is counted. One that runs out of steps may have up to 50 meV left. The size correction (after Kumagai and Oba) uses a static permittivity of 6.5 to 13.1 by axis. Of three sites it is on the one that is lowest at a charge of +2, by 0.49 and 1.08 eV in PBEsol. Its other charges were started only there, and on another site its levels may differ.", "Only the nearest neighbours are listed, so longer bonds may be left out.", "The remaining notes are on the crystal's structure and ground state.", "The gap in r²SCAN+rVV10 is typically 20 to 30% too narrow, by our tests."], "caution": "Some of these results are doubtful; see the notes after them.", "structure": {"cell": {"a": 8.135, "b": 5.359, "c": 7.87, "beta": 88.37}, "sites": [["In", "4e", 0.1379, 0.2276, 0.3238], ["Te", "4e", 0.2974, 0.706, 0.1359], ["O", "4e", 0.0988, 0.5994, 0.668], ["O", "4e", 0.161, 0.0766, 0.5695], ["O", "4e", 0.2707, 0.5656, 0.3576], ["F", "4e", 0.3777, 0.051, 0.2781]], "relaxed_in": "r²SCAN+rVV10", "starting_structure": "a measured one from the Crystallography Open Database"}, "values": {"stable_charges": null, "transition_levels": null, "formation_energy_with_fermi_level_at_valence_band_top_eV": null, "formation_energy_with_fermi_level_in_mid_gap_eV": null}, "ground_state": {"method": "r²SCAN+rVV10", "program": "our DFT code", "energy_above_hull_meV_per_atom": 0, "magnetic_order": "none"}, "notes_on_the_results": {"notes": ["The band edges are HSE06's, by our DFT code, 4.9 eV apart. Aligned by the mean electrostatic potential, HSE06's valence-band top lies 0.57 eV below r²SCAN+rVV10's, and its conduction-band bottom 0.32 eV above r²SCAN+rVV10's, whose gap is 3.97 eV with the supercell's settings. These values leave out spin–orbit coupling, which narrows the ground state's gap by 0.03 eV. Unless it is said below, a deep level stays put while those edges move, so its depth changes by that edge's shift.", "The defect's levels aren't settled, since at a charge of −3 the whole cell rearranged. Started from the same rearrangement, the perfect supercell gains nothing that matters in PBEsol, so the rearrangement is the defect's own, and reaches too far for this cell.", "The study goes on without counting those runs of the defect, so none of the numbers below is settled. As the Fermi level rises through the gap, the defect's charge goes from +2 to 0, then −2, then −4. (+2/0) lies 2.50 eV above the valence-band top and 2.36 eV below the conduction-band bottom. It takes more than one electron at once (negative U), and there the charge +1 lies 0.18 eV higher. (0/−2) lies 3.56 eV above the valence-band top and 1.30 eV below the conduction-band bottom. It takes more than one electron at once (negative U), and there the charge −1 lies 0.36 eV higher. (−2/−4) lies 4.53 eV above the valence-band top and 0.33 eV below the conduction-band bottom. It takes more than one electron at once (negative U), and there the charge −3 lies 0.34 eV higher.", "At a charge of +2, its nearest Te (at first 1.91 Å away) moves about 0.45 Å outwards, and its nearest In (at first 2.13 Å away) moves about 0.3 Å outwards. At a charge of 0, its nearest Te (at first 1.91 Å away) moves about 0.25 Å inwards, and its nearest In (at first 2.13 Å away) moves about 0.05 Å inwards. At a charge of −2, one F atom nearby moves 1.1 Å away from the site, and then has 1 In at 2.16 Å and 1 O at 2.60 Å. At a charge of −4, one F atom nearby moves 1.1 Å away from the site, and then has 1 In at 2.12 Å.", "Formation energy, not settled: 1.71 eV with the Fermi level in mid-gap (−3.15 eV at the valence-band top and −1.40 eV at the conduction-band bottom), under the conditions of growth that favour the defect most, with a chemical potential, counted from the element at 0 K, of −1.77 eV for O, in equilibrium with elemental Te and solid InOF from the Materials Project. Under the conditions that favour it least, it costs 0.59 eV more. Where the energy is below zero, the defect would form until it had moved the Fermi level.", "At a charge of +1 the defect can capture an electron from the conduction-band bottom, which frees 2.54 eV. Its luminescence isn't settled, since its levels aren't, so these numbers are only for information. The atoms then move, by 6.5 amu^½ Å in mass-weighted distance, and give 1.17 eV to phonons, so the emission peaks at 1.37 eV. Of that relaxation, 0.38 eV is the correction for the cell's size, mostly for the ions' polarisation beyond it. The motion and its forces are only those within the cell. By the forces that set off that motion, the phonons' mean energy is 41 meV, and so the Huang–Rhys factor is 28. That makes the band 0.51 eV wide at half its height in the cold, and 0.63 eV at 300 K. The two states' parabolas cross 0.40 eV up, which is the classical barrier to capture without light. Any error in HSE06's gap passes into these energies. This capture is at the level (+1/0), 2.32 eV above the valence-band top and 2.54 eV below the conduction-band bottom. That isn't among the levels above, since the state at a charge of +1 misses being stable by 0.18 eV where it comes nearest. In that state, with one unpaired electron and 58% of the atoms' spin on one Te, its nearest Te (at first 1.91 Å away) moves about 0.1 Å inwards, and its nearest In (at first 2.13 Å away) moves about 0.3 Å outwards.", "At a charge of −3 at least one starting structure didn't settle, or rearranged the whole cell, and is left out. At a charge of −4 the defect has more electrons than its kind usually holds. The extra electrons may be trapped on the host's atoms beside it, and no run shows whether they would be lower if trapped far away.", "These further numbers aren't settled. Another state at a charge of −3 isn't counted, since the whole cell rearranged. If it is counted, then by r²SCAN+rVV10's own states, at +2, +1, 0, −1, −2, −3 and −4, (−2/−3) lies 0.61 eV below the conduction-band bottom, and (−3/−4) lies 0.05 eV below the conduction-band bottom."]}, "run_times": {"this_property": ["Our DFT code, r²SCAN single point (24 atoms, 24 k-points): 13 s on 4 vCPUs (AMD EPYC).", "Our DFT code, r²SCAN single point (24 atoms, 120 k-points): 9 s on 16 vCPUs (AMD EPYC).", "Our DFT code, r²SCAN single point with band energies, 2 runs (24 atoms, 24 k-points): 7 s (bands at 32 k-points) and 13 s (bands at 89 k-points) on 16 vCPUs (AMD EPYC).", "Our DFT code, HSE06 single point with band energies (24 atoms, 18 k-points, bands at 2 k-points): 1.8 min on 16 vCPUs (AMD EPYC).", "Our DFT code, r²SCAN single point with band energies (24 atoms, 54 k-points, bands at 4 k-points): 23 s on 4 vCPUs (AMD EPYC).", "Our DFT code, r²SCAN DFPT Γ-point phonons, permittivity and Born charges with their ground state (24 atoms, 24 k-points, further k-points of its own for the field's response): 51 s on 16 vCPUs (AMD EPYC).", "pydefect, finite-size charge corrections, 26 runs: 2 to 3 s each on 4 vCPUs (AMD EPYC), summing to 62 s.", "Its runs, timed or not, include those on the perfect crystal, and any on an element, but not those behind its hull of competing phases."]}}